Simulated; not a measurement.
{"formula": "NiTiO3", "space_group": "R-3", "property": "a magnetic insulator's quasiparticle gap, and each spin's band edges", "method": {"name": "spin-polarised G₀W₀, starting from the crystal as relaxed in r²SCAN+U (U = 2.4 eV on Ni and 1.4 eV on Ti)", "program": "VASP 6.6.1", "settings": {"start": "r²SCAN+U"}, "as_run": ["The shifts are those of like states in self-consistent r²SCAN+U, at the edges' k-points and others near them in energy. That run has a U of 4 eV, starts from the collinear filling of the d orbitals, and tries no other."], "by_quantity": ["band gap, least direct gap: G₀W₀ from r²SCAN+U", "band gap: G₀W₀ from r²SCAN+U with spin–orbit coupling"], "spin_orbit_shift_from": {"band gap": "r²SCAN+U"}, "in_general": "One step of many-body perturbation theory corrects each spin's band edges, in the ground state's magnetic order. Multiplets and phonons are left out, as is spin–orbit coupling unless named. Against 15 magnets' measured, mostly optical gaps, G₀W₀ from r²SCAN missed by 0.35 eV on average. From HSE06 it was near for Mn²⁺, and otherwise 0.8–1.8 eV too wide. In one more, nearly gapless in r²SCAN, both were far too narrow. VASP calculates every self-energy. Our own scripts extrapolate its results in mesh and basis, carry the basis's effect from state to state by a fit, interpolate between k-points, and add spin–orbit shifts from r²SCAN+U, or else PBEsol+U.", "caveats": ["In tests on several magnets, a second GW code with other pseudopotentials gave gaps up to 0.6 eV wider or narrower, which the stated numerical error doesn't cover."]}, "caution": "Some of these results are doubtful; see the notes after them.", "values": {"band_gap_by_G₀W₀_from_r²SCAN+U_in_eV": 4.31, "least_direct_gap_within_one_spin_by_G₀W₀_from_r²SCAN+U_in_eV": 4.32, "splitting_of_the_conduction_edge_between_the_spins_by_G₀W₀_from_r²SCAN+U_in_eV": 0, "splitting_of_the_valence_edge_between_the_spins_by_G₀W₀_from_r²SCAN+U_in_eV": 0, "edges_in_opposite_spins_by_G₀W₀_from_r²SCAN+U": false, "band_gap_of_the_r²SCAN+U_run_from_which_G₀W₀_starts_in_eV": 3.3, "margin_from_the_conduction_edge_up_to_the_lowest_empty_d_level_by_G₀W₀_from_r²SCAN+U_in_eV": 0, "band_gap_by_G₀W₀_from_r²SCAN+U_with_spin–orbit_coupling_in_eV": 4.31, "splitting_of_the_conduction_edge_between_the_spins_by_G₀W₀_from_r²SCAN+U_with_spin–orbit_coupling_in_eV": 0, "margin_from_the_conduction_edge_up_to_the_lowest_empty_d_level_by_G₀W₀_from_r²SCAN+U_with_spin–orbit_coupling_in_eV": 0}, "structure": {"cell": {"a": 5.042, "c": 13.797}, "sites": [["Ni", "6c", 0, 0, 0.1496], ["Ti", "6c", 0, 0, 0.356], ["O", "18f", 0.0157, 0.7015, 0.2533]], "relaxed_in": "r²SCAN+U (U = 2.4 eV on Ni and 1.4 eV on Ti)", "starting_structure": "a measured one from the Crystallography Open Database"}, "notes_on_the_results": {"notes": ["G₀W₀ from r²SCAN+U, by VASP, on its structure and magnetic order from r²SCAN+U, with the screening's full dependence on frequency and without spin–orbit coupling or phonons. The start has a U of 2.4 eV on Ni and 1.4 eV on Ti, on which the result depends. G₀W₀'s self-energy takes that term's place.", "Band gap by G₀W₀: 4.31 eV, direct. That is in the zone of the magnetic cell, which is twice as large as the crystal's primitive cell and folds its bands. Other k-points, in another valley or along a flat band, lie so near an edge in energy that whether the gap is direct is too close to tell.", "By their charge within the atoms' spheres, the states at the top are 45% O p and 40% Ni d, and those at the bottom 65% Ti d. In these runs r²SCAN+U's own gap is 3.30 eV, and these two states lie 3.41 eV apart in it. The electrons' permittivity ε∞, in the RPA on r²SCAN+U's orbitals, is 5.2 on the finest mesh. The quasiparticles' weights Z are 0.73 at the top and 0.73 at the bottom.", "Convergence: meshes of 8 and 16 k-points, with the screening and the empty bands cut off at 100 eV, put the two edge states 4.45 eV apart. Extrapolating the mesh changes that by +0.01 eV, and extrapolating the basis by −0.16 eV. These steps are numerical, and only their sum is G₀W₀'s gap. The basis's effect was found on a coarse mesh, in the chemical cell with parallel spins, with cutoffs of up to 400 eV, and carried to these states by a fit on their orbitals. The gap's numerical error is about ±0.18 eV, mostly from the basis.", "With spin–orbit coupling and the spins along c, the gap is 4.31 eV. The shifts are those of like states in self-consistent r²SCAN+U, at the edges' k-points and others near them in energy. That run has a U of 4 eV, starts from the collinear filling of the d orbitals, and tries no other."], "on_the_method": {"caveats": ["Its least direct gap is in the zone of its magnetic cell, which is larger than the crystal's primitive cell and folds its bands, so an indirect gap can appear direct.", "The gap's numerical error is about ±0.18 eV, mostly from the basis."], "uncertainty_of_the_calculation": {"band gap": "0.18 eV"}}}, "run_times": {"this_calculation": ["VASP, G₀W₀@r²SCAN+U quasiparticle energies with their ground state, 4 runs (spin-polarised): from 1.7 min (10 atoms, 4 k-points, 272 bands, 100 eV screening cutoff) to 20 min (20 atoms, 16 k-points, 560 bands, 100 eV screening cutoff) on 16 vCPUs, summing to 40 min.", "VASP, G₀W₀@r²SCAN+U quasiparticle energies with their ground state (10 atoms, 4 k-points, 1,888 bands, 400 eV screening cutoff, spin-polarised): 20 min on 32 vCPUs (AMD EPYC).", "VASP, r²SCAN+U band energies with and without spin–orbit coupling, including their ground state (20 atoms, 4 k-points, spin-polarised): 14 min on 16 vCPUs (AMD EPYC).", "Together these used 25 vCPU-hours."]}}